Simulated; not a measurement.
{"series": "Core levels after a step on hydroxylated α-Al₂O₃(0001), with 15.3 bridging OH per nm²: first SiHL₃ binds at O–H and loses L as HL; and in this step the grafted group loses L as HL to another O–H", "what_changes": "the ligand L", "about": "These values are gathered from the members' own records, and the series may have further members that aren't given here. A pair of members is compared in the methods that have both. The methods disagree on it if two put it in opposite orders, each by more than any stated margin, and it's otherwise too close to tell if one is within that margin. Signs are counted likewise. A percentage is null where the mean size is within the margin. Agreement between methods doesn't show that they're right.", "quantities": [{"quantity": "Si 2p3/2 binding energy from the clean face's vacuum level, in eV", "methods_and_checks": ["Plane-wave PAW DFT in VASP 6.6.1, as the difference of total energies with and without a core hole, corrected on a surface for the hole's periodic images. Each functional takes the same structure, which r²SCAN+rVV10 in our DFT code relaxed, mostly from a learned potential's proposal. Each element's binding energies are tied to one measured line, so the functionals' agreement on their size shows little, and it's their changes between members that test them. The runs have a frozen core, and on our test molecules r²SCAN's 2p shifts of Al, Si, P and S were on average 6 to 7% larger than all-electron PySCF's, by up to 0.6 eV, and some metals' were off by as large a share or more. A small shift whose initial- and final-state parts nearly cancel can be off by a larger one. A member with unlike atoms of an element gives the sort that its note names. Unless the quantity names an element, that atom can be of another element from one member to the next, as the one that binds comes first. Outside metals each face has its own zero, its vacuum level, so a change of binding energy between faces includes that of their potentials, and spectra wouldn't show it as it stands. Members can differ in their site and coverage, and their own records have the known errors."], "members": [{"member": "Cl", "note": "2p3/2 of Si in ClHSi, bonded to H and Cl, and to 2 O of the surface; its sort is unchecked against measurements", "r²SCAN": 106.19, "HSE06": 106.24, "PBEsol": 106.02}, {"member": "NMe₂", "note": "2p3/2 of Si in C2H7NSi, bonded to H and N, and to 2 O of the surface; its own record has a doubt; its sort is unchecked against measurements", "r²SCAN": 105.62, "HSE06": 105.64, "PBEsol": 105.49}], "agreement": {"margin": 0.1, "all methods": {"on_each_member's_sign": {"agree": 2, "disagree": 0}, "on_each_pair's_order": {"agree": 1, "disagree": 0}}, "HSE06 against r²SCAN": {"on_each_member's_sign": {"agree": 2, "disagree": 0}, "on_each_pair's_order": {"agree": 1, "disagree": 0}, "mean_difference": 0.035, "mean_absolute_difference_as_percent_of_the_mean_size": 0.0, "mean_absolute_difference_in_changes_between_members_as_percent_of_their_mean_size": 5.3}, "PBEsol against r²SCAN": {"on_each_member's_sign": {"agree": 2, "disagree": 0}, "on_each_pair's_order": {"agree": 1, "disagree": 0}, "mean_difference": -0.15, "mean_absolute_difference_as_percent_of_the_mean_size": 0.1, "mean_absolute_difference_in_changes_between_members_as_percent_of_their_mean_size": 7.0}}}, {"quantity": "shift from the substrate's own line, of a surface atom that the species has changed, in eV", "methods_and_checks": ["Plane-wave PAW DFT in VASP 6.6.1, as the difference of total energies with and without a core hole, corrected on a surface for the hole's periodic images. Each functional takes the same structure, which r²SCAN+rVV10 in our DFT code relaxed, mostly from a learned potential's proposal. Each element's binding energies are tied to one measured line, so the functionals' agreement on their size shows little, and it's their changes between members that test them. The runs have a frozen core, and on our test molecules r²SCAN's 2p shifts of Al, Si, P and S were on average 6 to 7% larger than all-electron PySCF's, by up to 0.6 eV, and some metals' were off by as large a share or more. A small shift whose initial- and final-state parts nearly cancel can be off by a larger one. A member with unlike atoms of an element gives the sort that its note names. Unless the quantity names an element, that atom can be of another element from one member to the next, as the one that binds comes first. Outside metals each face has its own zero, its vacuum level, so a change of binding energy between faces includes that of their potentials, and spectra wouldn't show it as it stands. Members can differ in their site and coverage, and their own records have the known errors."], "members": [{"member": "Cl", "note": "1s of surface O bonded to 2 Al, and to Si of the species; its sort is unchecked against measurements", "r²SCAN": 0.9, "HSE06": 0.89, "PBEsol": 0.84}, {"member": "NMe₂", "note": "1s of surface O bonded to 2 Al, and to Si of the species; its own record has a doubt; its sort is unchecked against measurements", "r²SCAN": 0.81, "HSE06": 0.8, "PBEsol": 0.76}], "agreement": {"margin": 0.1, "all methods": {"on_each_member's_sign": {"agree": 2, "disagree": 0}, "on_each_pair's_order": {"agree": 0, "disagree": 0, "too_close_to_tell": 1}}, "HSE06 against r²SCAN": {"on_each_member's_sign": {"agree": 2, "disagree": 0}, "on_each_pair's_order": {"agree": 0, "disagree": 0, "too_close_to_tell": 1}, "mean_difference": -0.01, "mean_absolute_difference_as_percent_of_the_mean_size": 1.2, "mean_absolute_difference_in_changes_between_members_as_percent_of_their_mean_size": null}, "PBEsol against r²SCAN": {"on_each_member's_sign": {"agree": 2, "disagree": 0}, "on_each_pair's_order": {"agree": 0, "disagree": 0, "too_close_to_tell": 1}, "mean_difference": -0.055, "mean_absolute_difference_as_percent_of_the_mean_size": 6.4, "mean_absolute_difference_in_changes_between_members_as_percent_of_their_mean_size": null}}}]}